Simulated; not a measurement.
{"formula": "ZrNb2Ru", "space_group": "Immm", "property": "Bader charges", "method": {"name": "r²SCAN, with Bader's analysis of the density", "program": "our DFT code", "known_error": "In our tests on over 100 crystals, our DFT code's and VASP's mean charges of an element differed by 0.01 e in the median, and by about 0.3 e at most, in perchlorates, where our DFT code's match a calculation with all the electrons."}, "notes": ["A Bader charge is not an oxidation state: in a salt it's usually smaller, and in an alloy it also counts how the atoms share the space.", "Our own script averages the atoms' charges, and gives any maximum of the density on a bond between two like atoms of a non-metal or metalloid to those atoms.", "Electrons between the atoms, as in an electride, count as an atom's unless the density has a maximum there."], "structure": {"cell": {"a": 3.257, "b": 4.51, "c": 9.679}, "sites": [["Zr", "2a", 0, 0, 0], ["Nb", "4j", 0.5, 0, 0.2612], ["Ru", "2c", 0.5, 0.5, 0]], "relaxed_in": "r²SCAN", "starting_structure": "a calculated one from the Alexandria database"}, "values": {"mean_charges_e": {"Zr": 1.29, "Nb": 0.19, "Ru": -1.66}, "mean_basin_volumes_Å3": {"Zr": 14.1, "Nb": 17.4, "Ru": 22.1}}, "ground_state": {"method": "r²SCAN", "program": "our DFT code", "energy_above_hull_meV_per_atom": 56, "magnetic_order": "none"}, "run_times": {"this_property": ["Our DFT code, r²SCAN single point with Bader charges (4 atoms, 3,000 k-points): 32 s on 4 vCPUs (AMD EPYC)."]}}